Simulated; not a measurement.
{"formula": "Cu2GeS3", "space_group": "Cmc2_1", "property": "relaxed structure and formation energy", "method": {"name": "r²SCAN", "program": "dft", "known_error": "On compounds other than oxides and halides in our tests, it missed measured formation enthalpies by 0.06 eV per atom and volumes by 1.6% on average. Its competing phases and elements may have used any of our builds. Put on one zero, their energies agreed within 0.13 meV per atom in nine of ten, but about one magnetic run in fifty ended in another state."}, "notes": ["A learned potential took the relaxation's first steps, and DFT finished it. No distortion of lower symmetry was looked for, except any that an order of spins or orbitals brings, so the crystal may be unstable against one.", "The hull is built from a list of measured and predicted phases of these elements, in the same method. Most of those were relaxed by a learned potential and then loosely by DFT, which in a few left the potential's cell as it was.", "In our tests the cohesive energies of 22 transition metals missed by 0.4 eV per atom on average, and a compound carries its elements' errors in proportion.", "A label such as S1 counts that element's sites, in the structure's order.", "The formation energy is relative to fcc Cu, diamond Ge and orthorhombic S₈.", "r²SCAN puts Cu's and Ag's filled d levels too high, so such a compound's gap is typically 0.6 to 1.1 eV too narrow, and can close."], "caution": "Some of these results are doubtful; see the notes after them.", "structure": {"cell": {"a": 11.091, "b": 6.436, "c": 6.15}, "sites": [["Cu", "8b", 0.1643, 0.1651, 0], ["Ge", "4a", 0, 0.3259, 0.476], ["S", "4a", 0, 0.333, 0.8579], ["S", "8b", 0.1668, 0.1692, 0.3702]], "relaxed_in": "r²SCAN", "before_relaxation": {"source": "a calculated one from the Open Quantum Materials Database", "space_group": "Cmc2_1", "cell": {"a": 11.167, "b": 6.48, "c": 6.196}, "sites": [["Cu", "8b", 0.1642, 0.1623, 0], ["Ge", "4a", 0, 0.3265, 0.4752], ["S", "4a", 0, 0.3307, 0.8583], ["S", "8b", 0.1678, 0.1702, 0.3693]]}}, "values": {"formation_energy_eV_per_atom": -0.403, "energy_above_hull_meV_per_atom": 16, "cohesive_energy_eV_per_atom": 3.82, "band_gap_eV": 0.7, "gap_is_direct": true, "least_direct_gap_eV": 0.7, "density_g_per_cm3": 4.48, "volume_Å3_per_atom": 18.29, "magnetic_order": "none", "dimensions_of_bonding": 3, "is_polar": true, "nearest_neighbours_Å": {"Ge–S": 2.21, "Cu–S": 2.28}, "neighbours": {"Cu": "4 S (1 at 2.28, 2 at 2.29 and 1 at 2.30 Å) [CuS₄ tetrahedron]", "Ge": "4 S (2 at 2.21, 1 at 2.31 and 1 at 2.35 Å) [GeS₄ tetrahedron, angles 107 to 114°]", "S1": "2 Cu at 2.29 Å and 2 Ge at 2.31 and 2.35 Å", "S2": "1 Ge at 2.21 Å and 3 Cu (1 at 2.28, 1 at 2.29 and 1 at 2.30 Å)"}, "shortest_distances_of_other_pairs_Å": {"Cu–Ge": 3.6, "Cu–Cu": 3.65, "Ge–Ge": 3.8}, "lowest_mixture_of_other_formulas": [{"formula": "Cu5Ge2S7", "space_group": "C2", "share_of_atoms": 0.933, "formation_energy_eV_per_atom": -0.427, "structure_is_by_analogy": true}, {"formula": "GeS2", "space_group": "P2_1/c", "share_of_atoms": 0.05, "formation_energy_eV_per_atom": -0.402, "structure_is_from": "the Materials Project"}, {"formula": "Ge", "share_of_atoms": 0.017}], "energy_above_that_mixture_meV_per_atom": 16}, "measured": ["Measured on Cu2GeS3 (Cc): band gap 1.59 eV (exciton photoluminescence).", "Measured on Cu2GeS3 (Cc): band gap 1.65 eV (powder, 295 K, quantum-efficiency edge).", "Measured on Cu2GeS3 (tetragonal): density 4.46 g/cm³ (experimental, not X-ray).", "Measured on Cu2GeS3 (low-temperature): density 4.46 g/cm³.", "Measured on Cu2GeS3 (Cc): formation enthalpy -214 kJ/mol (by electromotive force measurements).", "Measured on Cu2GeS3 (Cc): formation enthalpy -0.3691 eV/atom (298 K, EMF).", "Measured on Cu2GeS3 (Cc): formation enthalpy -213.7 kJ/mol, or -0.3691 eV/atom (298 K, EMF with Cu4RbCl3I2 solid electrolyte)."], "notes_on_the_results": {"notes": ["With a gap as narrow as this crystal's, r²SCAN can put the wrong valley lowest, as it does in Ge.", "Through its 4 S, Cu shares corners with 7 Cu (Cu–S–Cu 105 to 111°) and 5 Ge. Through its 4 S, Ge shares corners with 10 Cu and 2 Ge (Ge–S–Ge 109°).", "Another structure of this formula, one from the Materials Project in space group Cc, lies 7 meV per atom below the crystal. That structure has a formation energy of −0.410 eV per atom and 18.3 Å³ per atom, and is listed with 12 atoms in its primitive cell. On its own mesh of k-points, that structure's gap is 0.4 eV in r²SCAN (a full calculation, which looks between those k-points, may find it up to 1 eV narrower, or closed). The Materials Project or the COD lists a sample in that space group.", "No moments survive from a start with parallel spins.", "The band gap is direct, at Γ."]}, "run_times": {"relaxation_and_ground_state": ["The learned potential PET-MAD, first guess at the structure, which DFT may not use (12 atoms): 11 s on 4 vCPUs (AMD EPYC).", "r²SCAN single point, 3 runs (12 atoms): from 23 s (48 k-points, spin-polarised) to 35 s (6×6×6 k-mesh) on 4 vCPUs (AMD EPYC), summing to 85 s.", "r²SCAN relaxation (12 atoms, 96 k-points, 5 steps): 12 s on 16 vCPUs (AMD EPYC).", "r²SCAN single point with band energies (12 atoms, 5×5×5 k-mesh, bands at 108 k-points): 16 s on 16 vCPUs (AMD EPYC).", "r²SCAN single point with band energies (12 atoms, 5×5×5 k-mesh, bands at 11 k-points): 18 s on 4 vCPUs (AMD EPYC).", "Together these used 15 vCPU-minutes."]}}